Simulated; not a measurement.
{"formula": "CuZnP2O7", "space_group": "P-1", "property": "relaxed structure and formation energy", "method": {"name": "r²SCAN", "program": "dft", "known_error": "On oxides and halides in our tests, it missed measured formation enthalpies by 0.07 eV per atom and volumes by 1% on average. Its competing phases and elements may have used any of our builds. Put on one zero, their energies agreed within 0.13 meV per atom in nine of ten, but about one magnetic run in fifty ended in another state."}, "notes": ["The hull is built from a list of measured and predicted phases of these elements, in the same method. Most of those were relaxed by a learned potential and then loosely by DFT, which in a few left the potential's cell as it was.", "In our tests the cohesive energies of 22 transition metals missed by 0.4 eV per atom on average, and a compound carries its elements' errors in proportion.", "A label such as P1 counts that element's sites, in the structure's order.", "The formation energy is relative to fcc Cu, hcp Zn, black P (measured enthalpies usually start from red P or else from white P, which lies higher) and O₂ molecules.", "Its gap is called direct or indirect in the zone of the magnetic cell, which is twice as large as the crystal's primitive cell and folds its bands.", "r²SCAN can choose the wrong magnetic order, or give one to a crystal that really has none."], "caution": "Some of these results are doubtful; see the notes after them.", "structure": {"cell": {"a": 6.279, "b": 6.08, "c": 7.113, "alpha": 75.96, "beta": 69.68, "gamma": 80.83}, "sites": [["Cu", "2i", 0.0939, 0.1617, 0.2763], ["Zn", "2i", 0.285, 0.4403, 0.6985], ["P", "2i", 0.2105, 0.6582, 0.2645], ["P", "2i", 0.3612, 0.8998, 0.826], ["O", "2i", 0.0663, 0.4889, 0.2446], ["O", "2i", 0.0514, 0.8472, 0.3549], ["O", "2i", 0.215, 0.7648, 0.7656], ["O", "2i", 0.248, 0.1311, 0.8658], ["O", "2i", 0.3943, 0.1027, 0.3093], ["O", "2i", 0.3699, 0.5439, 0.3862], ["O", "2i", 0.3775, 0.7501, 0.0443]], "relaxed_in": "r²SCAN", "before_relaxation": {"source": "a calculated one from the Materials Project", "space_group": "P-1", "cell": {"a": 6.286, "b": 6.293, "c": 7.053, "alpha": 77.88, "beta": 68.85, "gamma": 80.46}, "sites": [["Cu", "2i", 0.0974, 0.1708, 0.2806], ["Zn", "2i", 0.2832, 0.3899, 0.6654], ["P", "2i", 0.2238, 0.6656, 0.2512], ["P", "2i", 0.3641, 0.8826, 0.8088], ["O", "2i", 0.0637, 0.4999, 0.2539], ["O", "2i", 0.0701, 0.8603, 0.3394], ["O", "2i", 0.2094, 0.7623, 0.7498], ["O", "2i", 0.2648, 0.1117, 0.859], ["O", "2i", 0.3874, 0.1299, 0.3382], ["O", "2i", 0.388, 0.5571, 0.3687], ["O", "2i", 0.388, 0.7356, 0.0232]]}}, "values": {"formation_energy_eV_per_atom": -1.991, "energy_above_hull_meV_per_atom": 10, "cohesive_energy_eV_per_atom": 4.9, "band_gap_eV": 1.88, "gap_is_direct": true, "least_direct_gap_eV": 1.88, "density_g_per_cm3": 4.09, "volume_Å3_per_atom": 11.19, "magnetic_order": "antiferromagnetic", "kind_of_order_is_decided_in_this_method": true, "net_moment_μB_per_formula_unit": 0.0, "dimensions_of_bonding": 3, "is_polar": false, "nearest_neighbours_Å": {"P–O": 1.5, "Cu–O": 1.89, "Zn–O": 1.97}, "neighbours": {"Cu": "5 O (4 at 1.89 to 2.03 and 1 at 2.45 Å) [distorted CuO₅ square pyramid; 1 more O at 2.78 Å]", "Zn": "5 O at 1.97 to 2.09 Å [distorted ZnO₅ trigonal bipyramid]", "P1 and P2": "4 O at 1.50 to 1.63 Å", "O1 and O3": "1 P at 1.54 Å, 1 Cu at 1.93 to 2.03 Å and 1 Zn at 2.09 Å", "O2": "1 P at 1.51 Å and 2 Cu at 1.89 and 2.45 Å", "O4": "1 P at 1.52 Å and 1 Zn at 1.97 Å (P–O–Zn 133°)", "O5": "1 P at 1.50 Å and 1 Cu at 1.95 Å (P–O–Cu 138°)", "O6": "1 P at 1.52 Å and 2 Zn at 2.05 and 2.06 Å", "O7": "2 P at 1.58 and 1.63 Å (138° apart)"}, "shortest_distances_of_other_pairs_Å": {"Cu–Zn": 3.1, "Zn–Zn": 3.18, "Cu–Cu": 3.24}, "lowest_mixture_of_other_formulas": [{"formula": "Cu2P2O7", "space_group": "C2/c", "share_of_atoms": 0.5, "formation_energy_eV_per_atom": -1.811, "structure_is_from": "the Materials Project"}, {"formula": "Zn2P2O7", "space_group": "Pbcm", "share_of_atoms": 0.5, "formation_energy_eV_per_atom": -2.188, "structure_is_from": "the Materials Project"}], "energy_above_that_mixture_meV_per_atom": 9}, "notes_on_the_results": {"notes": ["DFT reaches this structure both by itself and after a learned potential has taken the relaxation's first steps. No distortion of lower symmetry was looked for, except any that an order of spins or orbitals brings, so the crystal may be unstable against one.", "The crystal's relaxation moved far from the starting structure.", "Through its 5 O, Cu shares edges with 1 Cu and 1 Zn, and corners with 5 P. Through its 5 O, Zn shares edges with 1 Cu and 1 Zn, and corners with 5 P. Through its 4 O, P1 shares corners with 3 Cu, 3 Zn and 1 P (P–O–P 138°). Through its 4 O, P2 shares corners with 2 Cu, 2 Zn and 1 P (P–O–P 138°).", "The crystal lies 10 meV per atom above another structure of this formula, one from the Materials Project in space group P-1 too but with its atoms arranged differently. That structure has a formation energy of −2.001 eV per atom and 10.8 Å³ per atom, and is listed with 22 atoms in its primitive cell. On its own mesh of k-points, that structure's gap is 1.6 eV in r²SCAN (a full calculation may find another magnetic order, and a gap that differs by about 1 eV).", "The Zn₂P₂O₇ in the mixture lies 3 meV per atom below a measured form, which is in space group C2/c (COD 2310787).", "Without a U, the gap in r²SCAN of a compound with moments on an open d shell can be several times too narrow."]}, "run_times": {"relaxation_and_ground_state": ["The learned potential PET-MAD, first guess at the structure, which DFT may not use (22 atoms): 13 s on 4 vCPUs (Intel Xeon).", "r²SCAN single point, 27 runs (spin-polarised): from 6 s (44 atoms, 18 k-points, light settings) to 52 s (44 atoms, 84 k-points) on 16 vCPUs, summing to 5.6 min.", "r²SCAN single point (22 atoms, 36 k-points, light settings): 7 s on 4 vCPUs (Intel Xeon).", "r²SCAN relaxation, 2 runs (22 atoms, spin-polarised): 16 s (36 k-points, 8 steps) and 20 s (48 k-points, 7 steps) on 16 vCPUs.", "r²SCAN single point with band energies, 3 runs (44 atoms, 84 k-points, spin-polarised): from 41 s (bands at 15 k-points) to 2.0 min (bands at 108 k-points) on 16 vCPUs (AMD EPYC), summing to 3.6 min.", "Together these used 2.7 vCPU-hours."]}}